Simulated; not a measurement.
{"material": "amorphous SiO₂/largely crystalline HfO₂ with an oxide layer of 50% Dy and 50% In, at 3.6×10¹⁴ cations/cm²", "family": "thinner and thicker dipole layers between amorphous silica and largely crystalline hafnia", "design": {"dopant": "Dy", "codopant": "In", "share": 50, "cations": 4}, "added_cations_1e14_per_cm2": {"Dy": 1.81, "In": 1.81}, "method": "Learned potentials made this structure. NEP89 quenched the two films, and PET-MAD relaxed them, and then, with every mass set to 25 u, melted the middle of the stack at 5000 K, held it at 3200 K for 4.5 ps, cooled it to 1400 K in 9 ps and then to 100 K, and relaxed it. r²SCAN in our DFT code at 500 eV (PAW, Γ point, dipole correction) then relaxed it for up to 12 steps, towards 0.12 eV/Å. Atoms tagged 0 stayed where the potentials put them, and those tagged 2 moved as one body. The undoped stacks' and crystalline oxides' values were calculated beforehand in our DFT code, with the same PAW files. A threshold shift is the vacuum step of a blank, which is the same stack with a layer of HfO₂, less this stack's. The learned potential is poor for open 4f shells, so it melted Y in place of Dy, and only the DFT relaxation tells the two apart. There Dy is trivalent, with its 4f electrons held in the core, so their levels are left out of the gap. The blank's layer has as many cations as this one. What HSE06 adds to the blank is taken from a blank with eight. No cell was tested for whether bonds still join the silica to the hafnia.", "check_against_measurements": "At this dose the method failed its check. With La, Al and Y, mean shifts from the blank were 0.165 V off, where predicting no shift gives 0.166, though the three came out in the measured order. From the stack with no layer, which wasn't the check's zero, they were 0.05 V off. The measured values were interpolated or scaled from other doses, and the other elements and quantities are unchecked at this one. Measured with Dy alone, in other stacks: about −0.25 V from a 1 nm cap, of which an unknown share reached the interface (Van Elshocht et al., Journal of Vacuum Science and Technology B 27, 209, 2009). No measured shift was compared for In.", "limits": "There is no silicon channel, gate metal or fixed charge, and the layer was put at the interface by hand. The potentials have no explicit long-range electrostatics. PET-MAD's energies favour large dipoles more than r²SCAN's do, so it probably exaggerates differences between layers. The slab's free faces can set its gap. The melt's height is fixed by an assumed volume for each oxide, which the added thickness mostly repeats.", "note": "This is one small glass. Its step scatters from glass to glass by 0.6 to 1.2 V, depending on the layer, so only the mean of many is a prediction. A state's shares are as our DFT code divides it among the atoms, and another division would give other shares.", "caution": "Some of these results are doubtful; see the notes after them.", "zero_of_the_shifts": "The blank only adds HfO₂ to HfO₂, which should shift nothing, yet its vacuum step lies 0.21 ± 0.05 V from that of the stack with no layer, for an unknown cause. So the zero of these shifts is unsure by about that much, and those from the blank were mostly more negative than the measured ones. This layer's mean shift is negative from the blank and positive from the stack with no layer, so the calculation doesn't show which way it moves a threshold.", "threshold_shift_of_all_cells_V": {"mean": -0.118, "standard_error": 0.064, "cells": 128, "mean_from_the_stack_with_no_layer": 0.095}, "r2SCAN": {"vacuum_step_hafnia_less_silica_eV": -1.132, "slab_gap_eV": 3.741, "highest_filled_state_shares": {"O": 0.96, "Si": 0.0, "Hf": 0.04, "In": 0.0, "Dy": 0.0}, "lowest_empty_state_shares": {"O": 0.55, "Si": 0.03, "Hf": 0.09, "In": 0.32, "Dy": 0.01}, "threshold_shift_V": 0.371, "largest_force_left_eV_per_angstrom": 0.076, "dopants": {"Dy": {"effective_coordination_number": 4.19, "oxygen_bond_angstrom": 2.203, "share_of_its_oxygens_on_Si": 0.38, "share_of_its_oxygens_on_Hf": 0.62}, "In": {"effective_coordination_number": 4.25, "oxygen_bond_angstrom": 2.095, "share_of_its_oxygens_on_Si": 0.22, "share_of_its_oxygens_on_Hf": 0.89}}, "Si_O_Si_bridges": 45, "oxygens_on_one_Si": 6, "O_O_bonds": 0}, "structure_from_the_learned_potentials": {"cell_angstrom": [10.5, 10.5, 28.0], "elements": "O Si O O O Si Si Si Si O O Si O O Si O O Si O O O Si O O O O O Si Si Si O O O O O Si O Si O Si O O O Si Si O O O Si Si O O Si O Si O O O O O O Si O O Si O O O O O O Si Hf O O Hf O Hf O Hf O O Hf O Hf O O O O O Hf Hf Hf O O Hf O O O Hf O Hf O Hf O O O O Hf Hf Hf Hf O Hf O O O Hf O O O O O Hf O Hf O O O O Hf O O O O Hf O O O O O Hf O O O In O O In O O Dy Dy O", "tags": "0001011010000111101011011110001101000101110000011001111010000110010101112222112111222211111122212211222211112211122221122121221111122111212222111111111111", "positions_angstrom": [[9.705, 2.914, 5.316], [5.353, 4.503, 6.727], [2.316, 9.972, 5.841], [6.42, 3.249, 10.437], [0.91, 6.389, 7.656], [9.26, 6.053, 12.0], [5.622, 8.831, 10.84], [0.956, 6.766, 6.057], [0.656, 8.44, 12.913], [6.154, 0.969, 7.922], [7.594, 1.298, 5.754], [10.492, 2.656, 8.466], [0.578, 3.699, 7.371], [7.039, 8.336, 10.229], [5.065, 2.543, 11.009], [1.638, 7.424, 9.949], [2.167, 10.005, 10.105], [9.18, 1.547, 6.092], [5.53, 10.23, 10.086], [6.654, 5.392, 6.347], [1.63, 3.202, 11.363], [2.568, 8.525, 10.663], [1.204, 1.643, 8.844], [3.92, 8.245, 14.553], [7.973, 0.504, 12.29], [5.521, 1.603, 12.304], [10.038, 4.572, 12.18], [7.882, 5.614, 7.353], [3.874, 9.891, 6.377], [2.011, 6.292, 8.842], [10.413, 7.114, 12.415], [6.352, 5.975, 10.104], [5.508, 2.968, 6.21], [2.451, 5.569, 12.276], [10.183, 0.298, 5.743], [0.75, 9.684, 6.306], [4.953, 0.424, 5.674], [7.599, 6.96, 9.665], [9.308, 1.839, 7.691], [2.662, 4.446, 11.176], [10.04, 0.076, 10.273], [4.131, 3.788, 11.396], [0.666, 5.363, 5.234], [6.073, 1.426, 6.356], [3.725, 6.947, 6.54], [9.153, 5.271, 6.508], [5.13, 4.514, 8.348], [2.329, 4.93, 9.632], [0.032, 3.238, 11.361], [10.303, 4.247, 6.049], [4.221, 5.457, 6.082], [9.95, 3.308, 9.845], [0.895, 0.094, 9.292], [10.074, 1.913, 12.151], [6.329, 4.508, 9.439], [3.804, 10.355, 7.941], [10.254, 9.776, 12.746], [2.442, 7.147, 5.604], [4.506, 8.368, 6.302], [0.769, 9.697, 7.939], [0.193, 8.203, 5.84], [6.926, 1.369, 13.236], [5.794, 8.979, 12.414], [7.91, 7.113, 8.003], [4.909, 0.551, 8.891], [2.123, 8.648, 12.225], [7.689, 4.542, 8.574], [4.327, 1.81, 9.758], [3.37, 6.848, 8.136], [4.143, 8.166, 10.552], [8.915, 6.427, 10.451], [9.551, 0.415, 11.824], [0.896, 6.6, 22.327], [0.887, 2.598, 20.759], [0.895, 5.124, 20.944], [4.394, 1.346, 22.34], [9.92, 1.425, 18.464], [6.193, 0.003, 16.593], [2.645, 5.45, 22.76], [0.832, 10.224, 18.372], [4.34, 10.462, 17.628], [6.363, 1.451, 18.038], [6.143, 4.01, 21.233], [6.146, 0.198, 22.766], [0.892, 1.343, 22.339], [7.892, 10.377, 20.945], [9.662, 9.243, 19.139], [7.996, 9.914, 17.046], [3.224, 7.784, 16.957], [3.292, 5.535, 15.544], [6.834, 5.272, 17.696], [4.123, 1.856, 18.642], [7.894, 6.599, 22.33], [4.39, 7.847, 20.752], [0.894, 10.378, 20.938], [2.398, 1.961, 15.698], [2.642, 2.64, 22.714], [7.889, 2.6, 20.754], [1.161, 5.353, 17.995], [2.211, 9.015, 15.69], [6.146, 7.89, 22.707], [7.893, 1.348, 22.338], [4.395, 10.375, 20.951], [2.644, 4.008, 21.238], [0.635, 8.33, 17.119], [2.181, 1.304, 18.738], [2.844, 3.683, 19.11], [2.124, 3.078, 14.198], [6.143, 9.261, 21.235], [9.643, 9.264, 21.224], [8.09, 2.49, 18.582], [4.77, 6.931, 15.744], [9.537, 3.911, 19.131], [4.394, 6.594, 22.335], [2.637, 7.892, 22.705], [9.636, 2.644, 22.716], [7.889, 7.849, 20.745], [10.377, 6.501, 17.141], [4.945, 6.191, 17.895], [9.645, 5.455, 22.758], [4.393, 5.123, 20.944], [1.047, 3.011, 16.678], [9.644, 7.895, 22.695], [4.302, 8.517, 18.484], [4.39, 2.596, 20.754], [2.642, 9.261, 21.23], [5.794, 8.476, 16.722], [1.367, 0.201, 16.478], [8.375, 6.677, 17.858], [6.162, 9.119, 19.164], [7.951, 8.584, 18.478], [9.645, 0.2, 22.755], [6.144, 5.448, 22.758], [6.355, 3.907, 19.074], [7.932, 3.748, 16.956], [0.822, 3.063, 18.601], [2.639, 0.198, 22.758], [3.91, 2.745, 16.871], [7.893, 5.127, 20.942], [0.896, 7.849, 20.741], [6.141, 2.641, 22.709], [9.642, 4.012, 21.239], [10.133, 5.603, 15.419], [2.538, 9.213, 19.125], [7.526, 2.712, 13.823], [4.515, 9.973, 13.52], [0.998, 8.129, 14.454], [3.087, 0.226, 14.703], [3.176, 4.957, 17.524], [6.427, 5.659, 15.723], [8.064, 5.96, 13.032], [1.594, 5.109, 14.147], [8.129, 4.583, 14.673], [6.254, 0.476, 14.534]]}, "structure_after_r2SCAN": {"cell_angstrom": [10.5, 10.5, 28.0], "elements": "O Si O O O Si Si Si Si O O Si O O Si O O Si O O O Si O O O O O Si Si Si O O O O O Si O Si O Si O O O Si Si O O O Si Si O O Si O Si O O O O O O Si O O Si O O O O O O Si Hf O O Hf O Hf O Hf O O Hf O Hf O O O O O Hf Hf Hf O O Hf O O O Hf O Hf O Hf O O O O Hf Hf Hf Hf O Hf O O O Hf O O O O O Hf O Hf O O O O Hf O O O O Hf O O O O O Hf O O O In O O In O O Dy Dy O", "tags": "0001011010000111101011011110001101000101110000011001111010000110010101112222112111222211111122212211222211112211122221122121221111122111212222111111111111", "positions_angstrom": [[9.705, 2.914, 5.316], [5.353, 4.503, 6.727], [2.316, 9.972, 5.841], [6.405, 3.276, 10.439], [0.91, 6.389, 7.656], [9.242, 6.1, 11.965], [5.614, 8.855, 10.887], [0.956, 6.766, 6.057], [0.605, 8.485, 12.911], [6.154, 0.969, 7.922], [7.594, 1.298, 5.754], [10.492, 2.656, 8.466], [0.578, 3.699, 7.371], [7.025, 8.343, 10.272], [5.033, 2.586, 10.975], [1.644, 7.429, 9.943], [2.184, 10.012, 10.088], [9.18, 1.547, 6.092], [5.511, 10.232, 10.091], [6.654, 5.392, 6.347], [1.605, 3.24, 11.37], [2.557, 8.533, 10.672], [1.204, 1.643, 8.844], [3.856, 8.487, 14.48], [7.946, 0.6, 12.244], [5.488, 1.658, 12.279], [9.986, 4.61, 12.149], [7.882, 5.614, 7.353], [3.874, 9.891, 6.377], [2.011, 6.292, 8.842], [10.407, 7.126, 12.435], [6.358, 5.992, 10.095], [5.508, 2.968, 6.21], [2.422, 5.644, 12.22], [10.183, 0.298, 5.743], [0.75, 9.684, 6.306], [4.953, 0.424, 5.674], [7.595, 6.99, 9.66], [9.308, 1.839, 7.691], [2.632, 4.478, 11.17], [10.049, 0.09, 10.273], [4.104, 3.827, 11.368], [0.666, 5.363, 5.234], [6.073, 1.426, 6.356], [3.725, 6.947, 6.54], [9.153, 5.271, 6.508], [5.13, 4.514, 8.348], [2.303, 4.921, 9.614], [0.01, 3.27, 11.362], [10.303, 4.247, 6.049], [4.221, 5.457, 6.082], [9.941, 3.31, 9.838], [0.901, 0.096, 9.29], [10.082, 1.935, 12.149], [6.33, 4.526, 9.434], [3.804, 10.355, 7.941], [10.17, 9.798, 12.75], [2.442, 7.147, 5.604], [4.506, 8.368, 6.302], [0.769, 9.697, 7.939], [0.193, 8.203, 5.84], [6.929, 1.5, 13.185], [5.784, 9.078, 12.452], [7.91, 7.113, 8.003], [4.909, 0.551, 8.891], [2.051, 8.696, 12.205], [7.689, 4.542, 8.574], [4.318, 1.824, 9.735], [3.37, 6.848, 8.136], [4.136, 8.175, 10.615], [8.938, 6.474, 10.411], [9.528, 0.456, 11.806], [0.893, 6.966, 22.246], [0.884, 2.964, 20.678], [0.893, 5.49, 20.862], [4.391, 1.712, 22.259], [9.903, 1.756, 18.411], [6.188, 0.295, 16.576], [2.642, 5.816, 22.678], [0.823, 10.546, 18.294], [4.326, 10.783, 17.578], [6.326, 1.776, 18.018], [6.14, 4.376, 21.152], [6.143, 0.564, 22.685], [0.889, 1.709, 22.258], [7.889, 10.743, 20.864], [9.661, 9.582, 19.074], [7.989, 10.242, 17.035], [3.224, 8.073, 16.898], [3.283, 5.828, 15.462], [6.845, 5.57, 17.598], [4.124, 2.182, 18.58], [7.891, 6.965, 22.249], [4.387, 8.213, 20.671], [0.891, 10.744, 20.857], [2.39, 2.203, 15.655], [2.64, 3.006, 22.633], [7.886, 2.966, 20.673], [1.141, 5.622, 17.851], [2.17, 9.246, 15.629], [6.143, 8.256, 22.626], [7.89, 1.714, 22.257], [4.392, 10.741, 20.87], [2.641, 4.374, 21.157], [0.618, 8.584, 17.052], [2.168, 1.633, 18.637], [2.832, 4.02, 19.035], [2.156, 3.312, 14.148], [6.14, 9.627, 21.154], [9.64, 9.63, 21.143], [8.083, 2.795, 18.528], [4.775, 7.217, 15.667], [9.512, 4.258, 19.036], [4.391, 6.96, 22.254], [2.634, 8.258, 22.624], [9.633, 3.01, 22.635], [7.886, 8.215, 20.664], [10.338, 6.764, 17.018], [4.965, 6.485, 17.798], [9.642, 5.821, 22.676], [4.39, 5.489, 20.863], [1.004, 3.257, 16.583], [9.641, 8.261, 22.614], [4.284, 8.847, 18.409], [4.387, 2.962, 20.673], [2.639, 9.627, 21.149], [5.758, 8.792, 16.627], [1.322, 0.453, 16.395], [8.371, 6.985, 17.769], [6.165, 9.437, 19.073], [7.967, 8.879, 18.439], [9.642, 0.566, 22.674], [6.141, 5.814, 22.677], [6.361, 4.254, 19.006], [7.896, 4.009, 16.871], [0.806, 3.397, 18.502], [2.636, 0.564, 22.677], [3.894, 3.056, 16.804], [7.89, 5.493, 20.861], [0.893, 8.215, 20.66], [6.138, 3.007, 22.628], [9.639, 4.378, 21.158], [10.062, 5.795, 15.341], [2.525, 9.544, 19.045], [7.516, 2.868, 13.713], [4.51, 10.206, 13.466], [0.984, 8.216, 14.451], [3.066, 0.459, 14.648], [3.188, 5.264, 17.441], [6.424, 5.926, 15.628], [8.003, 6.067, 12.941], [1.571, 5.328, 14.132], [8.081, 4.748, 14.62], [6.263, 0.662, 14.505]]}, "notes_on_the_results": {"known_limit": "Where our DFT code holds a lanthanide's 4f shell in the core, it uses pslibrary's PAW files with an added f projector. That projector was set by agreement with VASP, so a repeat in VASP isn't wholly independent. "}, "run_times": ["melt and quench of 2 cells with the learned potential PET-MAD, 64 runs (154 atoms): 1,740 to 5,097 s each on 4 vCPUs (AMD EPYC, Intel Xeon).", "r²SCAN relaxation in our DFT code, 128 runs (154 atoms): 79 to 1,364 s each on 16 vCPUs (AMD EPYC, Intel Xeon).", "HSE06 single point in our DFT code, 4 runs (154 atoms): 399 to 471 s each on 16 vCPUs (AMD EPYC)."]}